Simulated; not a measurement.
{"formula": "Ti2RuIr", "space_group": "P4/mmm", "property": "Bader charges", "method": {"name": "r²SCAN, with Bader's analysis of the density", "program": "our DFT code", "known_error": "In our tests on over 100 crystals, our DFT code's and VASP's mean charges of an element differed by 0.01 e in the median, and by about 0.3 e at most, in perchlorates, where our DFT code's match a calculation with all the electrons."}, "notes": ["A Bader charge is not an oxidation state: in a salt it's usually smaller, and in an alloy it also counts how the atoms share the space.", "Our own script averages the atoms' charges, and gives any maximum of the density on a bond between two like atoms of a non-metal or metalloid to those atoms.", "Electrons between the atoms, as in an electride, count as an atom's unless the density has a maximum there.", "The values leave out spin–orbit coupling."], "structure": {"cell": {"a": 4.287, "c": 3.184}, "sites": [["Ti", "2e", 0, 0.5, 0.5], ["Ru", "1a", 0, 0, 0], ["Ir", "1c", 0.5, 0.5, 0]], "relaxed_in": "r²SCAN", "starting_structure": "a calculated one from the Open Quantum Materials Database"}, "values": {"mean_charges_e": {"Ti": 1.5, "Ru": -1.19, "Ir": -1.81}, "mean_basin_volumes_Å3": {"Ti": 9.0, "Ru": 19.0, "Ir": 21.6}}, "ground_state": {"method": "r²SCAN", "program": "our DFT code", "energy_above_hull_meV_per_atom": 31, "magnetic_order": "none"}, "notes_on_the_results": {"notes": ["The remaining notes are on the crystal's structure and ground state.", "The crystal's relaxation began in space group Cmmm with 8 atoms in the primitive cell, and ended within 0.03 Å of the higher symmetry of space group P4/mmm."]}, "run_times": {"this_property": ["Our DFT code, r²SCAN single point with Bader charges (4 atoms, 3,388 k-points): 20 s on 4 vCPUs (Intel Xeon)."]}}